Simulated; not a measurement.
{"formula": "Sr2Pd2Ga", "space_group": "Fdd2", "property": "plasma frequency and Fermi velocity", "method": {"name": "r²SCAN", "program": "The DFT code and BoltzTraP2 26.3.1", "known_error": "In our tests on 28 metals, its plasma frequencies missed the measured ones by 13% in the median and were mostly too high, most of all in the magnets Fe and FeSn, at 1.7 and 2.6 times the measured."}, "notes": ["BoltzTraP2 interpolated the bands from 965 irreducible k-points. The sums over the Fermi surface are at 300 K, without spin–orbit coupling. The plasma frequency is Drude's, unscreened. All electrons are taken to have one mean free path λ, which isn't calculated. Correlations that make electrons heavier are left out."], "caution": "The crystal's structure or ground state is in some doubt; see the notes after the results.", "values": {"plasma_frequency_eV": 2.37, "rms_fermi_velocity_1e5_m_per_s": 3.07, "resistivity_times_mean_free_path_1e-16_ohm_m2": 31.6, "lowest_plasma_frequency_eV": 1.96, "highest_plasma_frequency_eV": 2.73, "resistivity_times_mean_free_path_along_best_axis_1e-16_ohm_m2": 24.2, "resistivity_times_mean_free_path_along_worst_axis_1e-16_ohm_m2": 41.2}, "structure": {"cell": {"a": 10.292, "b": 15.863, "c": 5.948}, "sites": [["Sr", "16b", 0.0821, 0.201, 0], ["Pd", "16b", 0.0887, 0.1282, 0.4948], ["Ga", "8a", 0, 0, 0.276]], "relaxed_in": "r²SCAN", "starting_structure": "a calculated one, made by putting other elements into a structure from the Materials Project or the Crystallography Open Database and relaxing it with the learned potential PET-OMat"}, "ground_state": {"method": "r²SCAN", "program": "dft", "energy_above_hull_meV_per_atom": 0, "magnetic_order": "none"}, "notes_on_the_results": {"notes": ["The plasma frequency is 2.73 eV along b, 2.34 along a and 1.96 along c, with a root mean square of 2.37. On their own k-mesh, these sums have 0.55 states per eV and atom at the Fermi level.", "The resistivity times λ is 24.2 × 10⁻¹⁶ Ω m² along b, 34.2 along a and 41.2 along c, with a harmonic mean of 31.6.", "The remaining notes are on the crystal's structure and ground state.", "Learned potentials relaxed some other structures of this formula and put them higher, and DFT didn't calculate them, so one may still be lower."]}, "run_times": {"this_property": ["r²SCAN single point with band energies, 7 runs (10 atoms, 192 k-points): from 17 s (bands at 66 k-points) to 47 s (bands at 385 k-points) on 16 vCPUs (AMD EPYC), summing to 4.3 min.", "BoltzTraP2, band interpolation and Boltzmann transport, 4 runs (10 atoms, 6 bands): from 3 s (66 irreducible k-points) to 6 s (965 irreducible k-points) on 4 vCPUs (AMD EPYC), summing to 16 s.", "Together these used 70 vCPU-minutes."]}}